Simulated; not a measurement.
{"formula": "La2Sn2O7", "space_group": "Fd-3m", "property": "Bader charges", "method": {"name": "r²SCAN, with Bader's analysis of the density", "program": "our DFT code", "known_error": "In our tests on over 100 crystals, our DFT code's and VASP's mean charges of an element differed by 0.01 e in the median, and by about 0.3 e at most, in perchlorates, where our DFT code's match a calculation with all the electrons."}, "notes": ["A Bader charge is not an oxidation state: in a salt it's usually smaller, and in an alloy it also counts how the atoms share the space.", "Our own script averages the atoms' charges, and gives any maximum of the density on a bond between two like atoms of a non-metal or metalloid to those atoms.", "The values leave out spin–orbit coupling.", "The remaining notes are on the crystal's structure and ground state.", "The gap in r²SCAN is typically 20 to 30% too narrow, by our tests."], "values": {"mean_charges_e": {"La": 2.17, "Sn": 2.57, "O": -1.35}, "mean_basin_volumes_Å3": {"La": 18.1, "Sn": 10.2, "O": 14.0}}, "structure": {"origin_choice": 2, "cell": {"a": 10.728}, "sites": [["La", "16c", 0, 0, 0], ["Sn", "16d", 0.5, 0.5, 0.5], ["O", "8a", 0.125, 0.125, 0.125], ["O", "48f", 0.4201, 0.125, 0.125]], "relaxed_in": "r²SCAN", "starting_structure": "a calculated one from the Materials Project"}, "ground_state": {"method": "r²SCAN", "program": "our DFT code", "energy_above_hull_meV_per_atom": 0, "magnetic_order": "none"}, "run_times": {"this_property": ["Our DFT code, r²SCAN single point with Bader charges (22 atoms, 5×5×5 k-mesh): 13 s on 4 vCPUs (AMD EPYC)."]}}